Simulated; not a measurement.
{"material": "amorphous SiO₂/largely crystalline HfO₂ with an oxide layer of 75% Nb and 25% Ba", "family": "dipole layers between amorphous silica and largely crystalline hafnia", "design": {"dopant": "Nb", "codopant": "Ba", "share": 25}, "added_cations_1e14_per_cm2": {"Ba": 1.81, "Nb": 5.44}, "method": "Learned potentials made this structure. NEP89 quenched the two films, and PET-MAD relaxed them, and then, with every mass set to 25 u, melted the middle of the stack at 5000 K, held it at 3200 K for 4.5 ps, cooled it to 1400 K in 9 ps and then to 100 K, and relaxed it. r²SCAN at 500 eV (PAW, Γ point, dipole correction) then relaxed it for up to 12 steps, towards 0.12 eV/Å. Atoms tagged 0 stayed where the potentials put them, and those tagged 2 moved as one body. The undoped stacks' and crystalline oxides' values were calculated beforehand in the DFT code, with the same PAW files. A threshold shift is the vacuum step of a blank, which is the same stack with a layer of HfO₂, less this stack's.", "check_against_measurements": "This method missed its check: for six elements, differences between mean shifts were 0.32 V off, where 0.25 was allowed and predicting no change gives 0.44. That supports a large change's direction, and not its size. The other quantities are unchecked. No measured shift was compared for Ba. No measured shift was compared for Nb.", "limits": "There is no silicon channel, gate metal or fixed charge, and the layer was put at the interface by hand. The potentials have no explicit long-range electrostatics. PET-MAD's energies favour large dipoles more than r²SCAN's do, so it probably exaggerates differences between layers. The slab's free faces can set its gap. The melt's height is fixed by an assumed volume for each oxide, which the added thickness mostly repeats.", "note": "This is one small glass. Its step scatters from glass to glass by 0.6 to 1.2 V, depending on the layer, so only the mean of many is a prediction. A state's shares are as the DFT code divides it among the atoms, and another division would give other shares.", "zero_of_the_shifts": "The blank only adds HfO₂ to HfO₂, which should shift nothing, yet its vacuum step lies 0.26 ± 0.05 V from that of the stack with no layer, for an unknown cause. So the zero of these shifts is unsure by about that much, and those from the blank were mostly more negative than the measured ones.", "threshold_shift_of_all_cells_V": {"mean": -0.672, "standard_error": 0.066, "cells": 127, "mean_from_the_stack_with_no_layer": -0.406}, "r2SCAN": {"vacuum_step_hafnia_less_silica_eV": -0.827, "slab_gap_eV": 2.952, "highest_filled_state_shares": {"Si": 0.0, "O": 0.96, "Hf": 0.04, "Nb": 0.0, "Ba": 0.0}, "lowest_empty_state_shares": {"Si": 0.01, "O": 0.33, "Hf": 0.02, "Nb": 0.65, "Ba": 0.0}, "threshold_shift_V": -1.265, "largest_force_left_eV_per_angstrom": 0.075, "dopants": {"Ba": {"effective_coordination_number": 5.33, "oxygen_bond_angstrom": 2.691, "share_of_its_oxygens_on_Si": 0.0, "share_of_its_oxygens_on_Hf": 0.75}, "Nb": {"effective_coordination_number": 4.27, "oxygen_bond_angstrom": 1.889, "share_of_its_oxygens_on_Si": 0.26, "share_of_its_oxygens_on_Hf": 0.39}}, "Si_O_Si_bridges": 45, "oxygens_on_one_Si": 6, "O_O_bonds": 0}, "structure_from_the_learned_potentials": {"cell_angstrom": [10.5, 10.5, 30.0], "elements": "Si O Si Si Si O O O O Si O O Si O O O O O Si O O Si O O Si Si O Si O Si O O O O Si O O Si O Si O O O Si Si O Si Si Si O Si O O O Si O O O O O O O O Si O O O O O Si O O O Hf Hf Hf Hf Hf Hf O Hf O Hf O O O O O Hf Hf O O O O Hf O O O Hf O O O O O Hf O O O O Hf Hf Hf Hf O O O O O O O O Hf O Hf O O O Hf O O O O Hf O O O O Hf O Hf O O Hf O O Nb O O Nb O Nb O O Ba O O Nb Ba O Nb O O O O O Nb O O O", "tags": "1111011000111011111000110010011000100100011110010011110001100100001101111212212111112121222112222111121212112122121122111121122111221122222212221111111111111111111111111", "positions_angstrom": [[9.328, 8.788, 11.886], [8.726, 10.254, 12.066], [5.514, 8.899, 11.165], [2.291, 7.27, 9.522], [8.864, 7.868, 6.448], [10.063, 2.063, 11.929], [1.524, 6.02, 10.221], [5.533, 2.681, 6.786], [7.373, 4.471, 6.146], [2.384, 2.802, 9.001], [2.743, 9.671, 12.84], [9.296, 4.004, 10.416], [5.109, 5.824, 11.806], [10.433, 10.126, 8.676], [4.453, 9.701, 10.234], [8.699, 1.215, 9.876], [9.203, 8.218, 10.375], [3.166, 1.603, 9.779], [7.966, 7.593, 9.524], [9.747, 3.645, 5.497], [7.304, 3.575, 8.59], [9.928, 2.061, 5.877], [4.944, 7.484, 11.797], [0.378, 8.972, 12.273], [4.35, 5.27, 8.905], [6.373, 3.944, 7.296], [2.34, 8.469, 10.584], [0.784, 9.171, 7.664], [3.167, 4.187, 8.786], [1.138, 5.829, 11.777], [3.774, 4.97, 12.326], [6.188, 0.344, 5.767], [8.029, 0.079, 7.612], [1.421, 7.861, 8.35], [0.117, 3.32, 11.062], [2.064, 2.247, 7.538], [4.922, 0.519, 8.119], [5.856, 1.304, 12.08], [10.311, 8.581, 6.527], [8.949, 4.845, 6.278], [3.718, 6.763, 8.985], [1.079, 4.222, 12.042], [6.909, 6.019, 16.232], [8.489, 4.589, 9.148], [4.502, 0.705, 9.643], [1.906, 10.106, 6.981], [2.13, 1.106, 6.404], [8.718, 1.247, 11.496], [5.07, 1.144, 6.619], [5.334, 5.141, 7.637], [1.901, 8.506, 12.113], [4.893, 2.098, 13.087], [5.59, 1.535, 10.498], [7.86, 5.986, 9.698], [7.746, 10.481, 6.006], [3.649, 1.097, 5.821], [9.071, 6.394, 5.773], [5.22, 5.212, 10.296], [7.827, 8.741, 15.939], [9.815, 1.931, 7.506], [0.899, 1.515, 5.406], [5.889, 10.104, 12.27], [9.45, 4.824, 7.835], [9.256, 0.728, 8.445], [8.181, 7.773, 7.933], [7.981, 8.925, 5.567], [10.093, 6.22, 12.008], [7.406, 1.844, 12.256], [8.751, 1.072, 5.289], [9.39, 6.551, 13.43], [6.702, 8.391, 10.166], [1.011, 2.929, 9.8], [1.849, 9.312, 20.766], [7.088, 9.111, 24.282], [3.658, 8.065, 20.573], [8.838, 6.527, 23.183], [5.335, 1.275, 23.18], [3.755, 2.904, 20.751], [5.335, 6.525, 23.184], [5.181, 7.931, 17.024], [7.102, 2.931, 20.538], [7.158, 9.27, 18.719], [8.828, 0.241, 19.266], [3.368, 6.921, 18.995], [1.834, 10.406, 24.651], [8.802, 3.965, 21.094], [0.09, 5.118, 22.703], [5.395, 3.967, 20.488], [0.087, 9.114, 24.282], [1.835, 6.525, 23.187], [0.083, 10.368, 22.698], [8.8, 9.255, 20.682], [2.832, 4.183, 19.594], [3.584, 10.363, 22.696], [0.086, 3.862, 24.284], [7.087, 2.388, 22.892], [1.834, 2.712, 24.708], [7.115, 1.404, 19.112], [8.901, 5.376, 19.617], [3.647, 1.524, 19.258], [2.332, 2.321, 13.883], [8.837, 7.963, 24.71], [1.634, 5.717, 17.159], [5.335, 10.404, 24.653], [7.053, 8.044, 20.557], [0.087, 7.644, 22.892], [1.823, 1.813, 21.079], [6.202, 5.394, 12.896], [8.834, 10.404, 24.657], [3.779, 9.418, 16.933], [8.837, 1.276, 23.182], [3.586, 9.112, 24.281], [0.075, 8.212, 20.627], [1.836, 7.965, 24.711], [0.108, 1.475, 19.189], [0.155, 4.317, 19.402], [7.088, 10.362, 22.697], [3.585, 7.638, 22.895], [5.276, 0.169, 17.27], [8.769, 6.777, 21.118], [0.281, 8.067, 16.58], [5.378, 0.304, 19.313], [0.086, 2.396, 22.889], [1.897, 0.348, 19.454], [5.408, 1.527, 21.079], [7.087, 7.638, 22.893], [8.833, 5.154, 24.654], [1.711, 5.758, 19.206], [8.852, 1.484, 21.005], [1.792, 6.795, 21.055], [5.336, 2.712, 24.706], [3.582, 5.111, 22.701], [10.467, 2.788, 20.693], [5.414, 9.29, 20.647], [7.084, 5.112, 22.698], [3.585, 2.389, 22.893], [5.334, 5.153, 24.656], [3.585, 3.86, 24.284], [8.838, 2.713, 24.71], [1.833, 1.277, 23.179], [0.747, 0.03, 15.008], [5.336, 7.963, 24.707], [7.086, 3.86, 24.282], [1.836, 5.155, 24.663], [5.354, 6.875, 21.044], [0.216, 9.824, 16.836], [8.564, 7.896, 13.024], [2.013, 6.944, 12.632], [6.869, 4.858, 14.726], [7.34, 3.246, 15.244], [2.339, 0.476, 14.17], [3.729, 0.158, 15.244], [7.535, 4.099, 18.92], [5.148, 5.099, 18.218], [8.557, 5.33, 13.997], [1.956, 0.014, 17.353], [3.58, 3.839, 13.824], [6.983, 0.715, 15.384], [9.114, 0.25, 17.159], [1.61, 6.618, 15.581], [4.866, 4.215, 15.059], [0.136, 9.525, 18.899], [0.066, 6.767, 14.498], [10.42, 6.856, 19.171], [3.606, 9.513, 18.97], [7.004, 7.843, 17.211], [2.808, 8.012, 15.639], [2.375, 5.047, 14.64], [7.41, 6.781, 18.905]]}, "structure_after_r2SCAN": {"cell_angstrom": [10.5, 10.5, 30.0], "elements": "Si O Si Si Si O O O O Si O O Si O O O O O Si O O Si O O Si Si O Si O Si O O O O Si O O Si O Si O O O Si Si O Si Si Si O Si O O O Si O O O O O O O O Si O O O O O Si O O O Hf Hf Hf Hf Hf Hf O Hf O Hf O O O O O Hf Hf O O O O Hf O O O Hf O O O O O Hf O O O O Hf Hf Hf Hf O O O O O O O O Hf O Hf O O O Hf O O O O Hf O O O O Hf O Hf O O Hf O O Nb O O Nb O Nb O O Ba O O Nb Ba O Nb O O O O O Nb O O O", "tags": "1111011000111011111000110010011000100100011110010011110001100100001101111212212111112121222112222111121212112122121122111121122111221122222212221111111111111111111111111", "positions_angstrom": [[9.378, 8.692, 11.943], [8.79, 10.172, 12.088], [5.492, 8.817, 11.146], [2.281, 7.246, 9.523], [8.864, 7.868, 6.448], [10.066, 2.006, 11.923], [1.527, 5.975, 10.203], [5.533, 2.681, 6.786], [7.373, 4.471, 6.146], [2.384, 2.802, 9.001], [2.819, 9.476, 12.962], [9.3, 3.964, 10.406], [5.112, 5.723, 11.833], [10.433, 10.126, 8.676], [4.438, 9.657, 10.225], [8.698, 1.17, 9.887], [9.198, 8.159, 10.419], [3.189, 1.609, 9.777], [7.972, 7.568, 9.528], [9.747, 3.645, 5.497], [7.304, 3.575, 8.59], [9.928, 2.061, 5.877], [4.945, 7.394, 11.791], [0.43, 8.878, 12.324], [4.35, 5.27, 8.905], [6.373, 3.944, 7.296], [2.342, 8.417, 10.616], [0.784, 9.171, 7.664], [3.167, 4.187, 8.786], [1.168, 5.743, 11.765], [3.809, 4.814, 12.346], [6.188, 0.344, 5.767], [8.029, 0.079, 7.612], [1.421, 7.861, 8.35], [0.109, 3.26, 11.052], [2.064, 2.247, 7.538], [4.922, 0.519, 8.119], [5.886, 1.188, 12.085], [10.311, 8.581, 6.527], [8.949, 4.845, 6.278], [3.718, 6.763, 8.985], [1.102, 4.136, 12.023], [7.044, 5.596, 16.31], [8.496, 4.572, 9.15], [4.504, 0.671, 9.648], [1.906, 10.106, 6.981], [2.13, 1.106, 6.404], [8.735, 1.162, 11.51], [5.07, 1.144, 6.619], [5.334, 5.141, 7.637], [1.945, 8.387, 12.16], [4.877, 1.995, 13.043], [5.618, 1.452, 10.509], [7.868, 5.963, 9.698], [7.746, 10.481, 6.006], [3.649, 1.097, 5.821], [9.071, 6.394, 5.773], [5.214, 5.17, 10.294], [7.867, 8.339, 16.066], [9.815, 1.931, 7.506], [0.899, 1.515, 5.406], [5.896, 10.001, 12.257], [9.45, 4.824, 7.835], [9.256, 0.728, 8.445], [8.181, 7.773, 7.933], [7.981, 8.925, 5.567], [10.126, 6.144, 12.005], [7.42, 1.742, 12.261], [8.751, 1.072, 5.289], [9.464, 6.409, 13.468], [6.683, 8.342, 10.136], [1.0, 2.884, 9.784], [2.017, 8.71, 20.93], [7.253, 8.49, 24.436], [3.821, 7.46, 20.724], [9.003, 5.906, 23.337], [5.5, 0.655, 23.334], [3.913, 2.342, 20.915], [5.5, 5.904, 23.338], [5.303, 7.452, 17.213], [7.264, 2.359, 20.698], [7.32, 8.73, 18.892], [8.992, -0.338, 19.478], [3.535, 6.327, 19.15], [1.999, 9.785, 24.805], [8.961, 3.392, 21.233], [0.256, 4.498, 22.858], [5.557, 3.381, 20.628], [0.252, 8.493, 24.436], [2.001, 5.905, 23.341], [0.248, 9.747, 22.852], [8.964, 8.651, 20.859], [2.996, 3.602, 19.726], [3.749, 9.742, 22.85], [0.252, 3.241, 24.438], [7.252, 1.768, 23.046], [1.999, 2.091, 24.862], [7.281, 0.834, 19.275], [9.063, 4.799, 19.747], [3.807, 0.946, 19.437], [2.419, 2.05, 14.066], [9.003, 7.342, 24.864], [1.696, 5.246, 17.258], [5.5, 9.783, 24.807], [7.215, 7.442, 20.714], [0.252, 7.023, 23.046], [1.988, 1.238, 21.242], [6.227, 5.31, 12.907], [8.999, 9.784, 24.811], [3.921, 8.966, 17.077], [9.002, 0.655, 23.336], [3.752, 8.491, 24.435], [0.243, 7.609, 20.793], [2.001, 7.345, 24.865], [0.273, 0.906, 19.373], [0.325, 3.743, 19.568], [7.253, 9.741, 22.851], [3.75, 7.017, 23.049], [5.428, -0.308, 17.436], [8.927, 6.165, 21.265], [0.289, 7.59, 16.714], [5.538, -0.273, 19.495], [0.251, 1.775, 23.044], [2.064, -0.225, 19.645], [5.573, 0.946, 21.236], [7.252, 7.018, 23.047], [8.998, 4.533, 24.808], [1.868, 5.176, 19.31], [9.015, 0.906, 21.174], [1.947, 6.175, 21.191], [5.501, 2.091, 24.861], [3.748, 4.49, 22.855], [10.631, 2.222, 20.866], [5.574, 8.688, 20.798], [7.249, 4.492, 22.853], [3.75, 1.768, 23.047], [5.499, 4.532, 24.81], [3.75, 3.239, 24.438], [9.003, 2.092, 24.864], [1.998, 0.657, 23.333], [0.878, -0.348, 15.23], [5.502, 7.342, 24.861], [7.252, 3.239, 24.436], [2.001, 4.534, 24.817], [5.523, 6.271, 21.191], [0.355, 9.343, 17.025], [8.666, 7.796, 13.113], [2.071, 6.818, 12.621], [6.933, 4.604, 14.694], [7.393, 2.956, 15.096], [2.42, 0.206, 14.364], [3.793, -0.184, 15.435], [7.697, 3.513, 19.06], [5.348, 4.575, 18.38], [8.592, 5.182, 13.969], [2.104, -0.502, 17.551], [3.644, 3.6, 13.805], [7.242, 0.42, 15.757], [9.271, -0.228, 17.361], [1.649, 6.224, 15.714], [4.929, 4.012, 15.015], [0.288, 8.962, 19.073], [0.178, 6.513, 14.51], [10.579, 6.29, 19.316], [3.764, 8.94, 19.118], [7.126, 7.37, 17.337], [2.891, 7.569, 15.833], [2.409, 4.77, 14.663], [7.573, 6.235, 19.025]]}, "run_times": ["melt and quench of 2 cells with the learned potential PET-MAD, 64 runs (169 atoms): 2,236 to 5,344 s each on 4 vCPUs (AMD EPYC, Intel Xeon).", "r²SCAN relaxation, 127 runs (169 atoms): 127 to 1,087 s each on 16 vCPUs (AMD EPYC, Intel Xeon).", "HSE06 single point, 4 runs (169 atoms): 777 to 958 s each on 16 vCPUs (Intel Xeon)."]}